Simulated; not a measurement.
{"formula": "RbFeCoAs2", "space_group": "I-4m2", "property": "band gap", "method": {"name": "HSE06, without phonons or spin–orbit coupling", "program": "dft", "known_error": "In our tests on 44 magnetic insulators of 3d metals, HSE06 missed the measured gap, mostly an edge of absorption, by 0.7 eV on average, and was usually too wide."}, "notes": ["Whether the gap is direct is judged in the zone of the magnetic cell, which is twice as large as the crystal's primitive cell and folds its bands.", "HSE06 can open a false gap in a magnetic chalcogenide, pnictide or intermetallic compound of V, Cr, Fe, Co or Ni that is really a metal, or make a real gap far too wide: in one of our tests three times the measured one.", "The remaining notes are on the crystal's structure and ground state.", "r²SCAN puts the magnetic metals Cr, Fe and Co too low in energy beside many of their compounds, so one that has been made can seem unstable, most of all where that element is among its competing phases.", "r²SCAN can give a metal moments that are too large, or that the real one lacks, and can choose the wrong order."], "caution": "The crystal's structure or ground state is in some doubt; see the notes after the results.", "structure": {"cell": {"a": 3.959, "c": 14.078}, "sites": [["Rb", "2a", 0, 0, 0], ["Fe", "2c", 0, 0.5, 0.25], ["Co", "2d", 0, 0.5, 0.75], ["As", "4e", 0, 0, 0.3426]], "relaxed_in": "r²SCAN", "starting_structure": "a calculated one from the Open Quantum Materials Database"}, "values": {"band_gap_eV": 0.17, "gap_type": "indirect", "least_direct_gap_eV": 0.43}, "ground_state": {"method": "r²SCAN", "program": "dft", "energy_above_hull_meV_per_atom": 27, "band_gap_eV": 0.0, "magnetic_order": "antiferromagnetic"}, "notes_on_the_results": {"notes": ["The remaining notes are on the crystal's structure and ground state.", "In its magnetic order, a distortion strains the crystal by up to 0.6%, which is averaged out in the structure that is given.", "The ground state's bands, in r²SCAN, touch or overlap only slightly, and that functional can close a real gap."]}, "run_times": {"this_property": ["HSE06 single point with band energies, 2 runs (10 atoms, 72 k-points, spin-polarised): 84 s (bands at 6 k-points) and 2.1 min (bands at 4 k-points) on 16 vCPUs (Intel Xeon).", "HSE06 single point (10 atoms, 72 k-points, spin-polarised): 20 s on 16 vCPUs (AMD EPYC).", "Together these used 62 vCPU-minutes."]}}